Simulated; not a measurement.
{"material": "Hf₅Ge₃ on 3C-SiC(110)", "family": "contacts to silicon carbide", "design": {"semiconductor": "3C-SiC", "face": "(110)", "contact": "Hf5Ge3"}, "name": "Hf₅Ge₃ on 3C-SiC(110)", "semiconductor": "3C-SiC", "semiconductor_face": "(110)", "contact": "Hf5Ge3", "contact_structure": "Mn₅Si₃ type", "contact_space_group": "P6_3/mcm", "spin": "none, so any magnetic order is left out", "terminating_element": null, "segregated_element": null, "method": "Periodic cells of alternating semiconductor and contact, each with two interfaces and its own orientation of the contact, which takes the strain. The learned potential PET-MAD chose each cell's endings and arrangement. Our DFT code then relaxed all but the semiconductor's middle in r²SCAN (PAW, 480 eV). A barrier joins r²SCAN's Fermi level to the bulk's HSE06 band edges through the electrostatic potential in that middle, with spin–orbit coupling in the valence edge. It and the interface energy are means of the cell's two interfaces. The interface energy is against the bulk semiconductor and the strained contact, whose strain energy is the learned potential's, at the chemical potentials given, which are in the middle of any range that is left free, and against the pure element for any added atoms. That with no reservoir has each cell at the potentials that favour it least, of those that the two crystals allow. A relaxation has settled once its forces are under 0.12 eV/Å and the next step promises under 0.03 eV, or once they are under 0.35 eV/Å and two steps have gained under 0.03 eV.", "check_against_measurements": {"summary": "This method failed its comparison with measurements on such contacts. Against 8 published barriers of cleanly laid or reacted contacts on bare 6H-SiC, it was 0.39 eV off (root mean square), and 0.18 eV too high on average. Seven more, on oxygen-covered 3C-SiC, were 0.71 eV too low. Over all 15, the difference between two contacts was 0.51 eV off, which is worse than the 0.41 eV of predicting none, and had the right sign in only 12 of 23 pairs that differ by 0.2 eV or more. Most compounds, and interface energies, are unchecked. The calculated gaps are 0.11 to 0.14 eV under the measured ones in Hara's thesis (Kyoto University). So these values are this method's, and aren't known to be a real contact's.", "properties": {}}, "notes": ["with one cell, the barrier is that of the arrangement found, and another search could give a different one", "every interface is clean and at 0 K; the search lets the outer 3 to 4 Å of each crystal mix, which for a reactive metal can take up most or all of the contact, as that may be only 11 Å thick", "the search is short and can miss the lowest arrangement, and the barriers have no image lowering or band bending", "the k-mesh is shifted to leave out the zone's centre, so states at a band's very edge aren't sampled; a negative barrier means that the Fermi level lies in the band, and its size is rough", "VASP supplied the band edges' small steps from the k-mesh to the true extrema, and the spin–orbit shift"], "electron_barrier_eV": 0.78, "hole_barrier_eV": 1.44, "hse06_band_gap_eV": 2.22, "interface_energy_J_per_m2": 1.85, "interface_energy_with_no_reservoir_J_per_m2": 2.0, "values_are": "means over the cells", "cells_without_a_result": 0, "barrier_standard_error_eV": 0.27, "barrier_standard_error_is": "from the 0.27 eV by which such a contact's cells usually scatter", "chemical_potentials_against_the_elements_eV": {"Si": -0.36, "C": -0.36, "Hf": -0.59, "Ge": -0.98}, "cells": [{"contact_face": "(10-10)", "contact_strains_percent": [-3.6, -5.2], "area_angstrom2": 40.2, "formula": "C42Ge16Hf28Si42", "electron_barrier_eV": 0.78, "hole_barrier_eV": 1.44, "interface_energy_J_per_m2": 1.85, "rough_electron_barriers_at_the_semiconductors_upper_and_lower_faces_from_the_field_in_its_middle_eV": [0.72, 0.83], "k_mesh": [6, 4, 1], "largest_force_eV_per_angstrom": 0.094, "relaxation_settled": true, "thickest_mixed_layer_angstrom": 0.0, "contact_atoms": 44, "contact_atoms_over_3.6_angstrom_from_the_semiconductors": 32, "structure_from_the_learned_potential": {"lattice_angstrom": [[3.079, 4.354, 0.0], [-6.157, 4.354, 0.0], [0.002, -2.306, 41.447]], "species": ["Hf", "Hf", "Ge", "Ge", "Ge", "Ge", "Hf", "Hf", "Hf", "Hf", "C", "C", "C", "Si", "Si", "Si", "Si", "Si", "Si", "C", "C", "C", "C", "C", "C", "Si", "Si", "Si", "Si", "C", "Si", "C", "Si", "C", "Si", "C", "Si", "C", "Si", "C", "Si", "C", "Si", "C", "Si", "C", "Si", "C", "Si", "C", "Si", "C", "Si", "C", "Si", "C", "Si", "C", "Si", "C", "Si", "C", "Si", "C", "Si", "C", "Si", "C", "Si", "C", "Si", "C", "Si", "C", "Si", "C", "Si", "Si", "Si", "C", "C", "C", "C", "C", "C", "Si", "Si", "Si", "Si", "Si", "C", "C", "Si", "C", "Hf", "Hf", "Hf", "Hf", "Ge", "Ge", "Ge", "Ge", "Hf", "Hf", "Hf", "Hf", "Ge", "Ge", "Hf", "Hf", "Hf", "Hf", "Hf", "Hf", "Ge", "Ge", "Ge", "Ge", "Hf", "Hf", "Hf", "Hf", "Ge", "Ge", "Hf", "Hf", "Hf", "Hf"], "cartesian_positions_angstrom": [[0.043, 4.268, -14.925], [-1.501, 2.093, -14.92], [2.735, 3.982, -14.422], [-2.62, 4.57, -14.341], [0.518, 2.325, -12.978], [-0.437, 6.232, -12.975], [-4.585, 4.307, -12.257], [1.541, 4.775, -12.082], [-1.512, 3.681, -11.938], [-2.993, 6.415, -11.856], [-4.551, 5.436, -10.068], [-1.514, 1.207, -10.037], [-1.639, 5.406, -10.025], [0.046, 0.076, -9.96], [-0.012, 4.494, -9.922], [-3.115, 4.3, -9.881], [1.549, 2.187, -8.551], [-1.571, 6.487, -8.506], [-1.519, 2.201, -8.477], [-3.077, 7.626, -8.478], [0.022, 3.291, -8.467], [-3.104, 3.194, -8.403], [-4.619, 5.454, -6.965], [-1.526, 1.099, -6.936], [-1.553, 5.426, -6.934], [0.005, 0.007, -6.93], [0.009, 4.364, -6.918], [-3.094, 4.343, -6.911], [-1.544, 6.524, -5.393], [-3.085, 3.26, -5.377], [-4.618, 6.532, -5.402], [-3.077, 7.621, -5.394], [-1.537, 2.181, -5.388], [0.002, 3.27, -5.386], [-3.079, 4.354, -3.848], [-1.539, 5.442, -3.848], [-6.157, 4.354, -3.848], [-4.618, 5.442, -3.848], [0.0, 4.354, -3.848], [-1.539, 1.088, -3.848], [-1.539, 6.531, -2.309], [-3.079, 3.265, -2.309], [-4.618, 6.531, -2.309], [-3.079, 7.619, -2.309], [-1.539, 2.177, -2.309], [0.0, 3.265, -2.309], [-3.079, 4.354, -0.77], [-1.539, 5.442, -0.77], [-6.157, 4.354, -0.77], [-4.618, 5.442, -0.77], [0.0, 4.354, -0.77], [-1.539, 1.088, -0.77], [-1.539, 6.531, 0.77], [-3.079, 3.265, 0.77], [-4.618, 6.531, 0.77], [-3.079, 7.619, 0.77], [-1.539, 2.177, 0.77], [0.0, 3.265, 0.77], [-3.079, 4.354, 2.309], [-1.539, 5.442, 2.309], [-6.157, 4.354, 2.309], [-4.618, 5.442, 2.309], [0.0, 4.354, 2.309], [-1.539, 1.088, 2.309], [-1.539, 6.531, 3.848], [-3.079, 3.265, 3.848], [-4.618, 6.531, 3.848], [-3.079, 7.619, 3.848], [-1.539, 2.177, 3.848], [0.0, 3.265, 3.848], [-3.079, 4.354, 5.385], [-1.538, 5.437, 5.375], [-6.159, 4.353, 5.393], [-4.619, 5.442, 5.39], [0.001, 4.348, 5.401], [-1.541, 1.088, 5.395], [-1.536, 6.536, 6.894], [1.54, 2.176, 6.929], [-1.542, 2.176, 6.936], [-3.078, 3.266, 6.926], [-3.08, 7.619, 6.939], [0.003, 3.259, 6.962], [-1.524, 5.408, 8.398], [-4.627, 5.428, 8.456], [-1.543, 1.085, 8.479], [-3.083, 4.345, 8.476], [-0.01, -0.012, 8.51], [0.015, 4.324, 8.532], [-1.535, 6.528, 9.865], [-4.609, 6.482, 10.015], [-3.09, 7.611, 10.034], [-3.062, 3.329, 10.038], [-1.559, 2.154, 10.05], [-0.008, 3.306, 10.149], [-1.517, 4.529, 11.768], [-4.588, 3.697, 11.861], [1.636, 4.153, 11.945], [0.051, 2.003, 12.288], [-3.407, 6.113, 12.837], [-2.638, 2.104, 12.845], [-0.339, 3.915, 14.257], [-5.731, 4.387, 14.288], [-3.033, 4.136, 14.756], [-1.494, 6.316, 14.811], [1.602, 2.483, 15.302], [-1.513, 1.449, 15.317], [-2.929, 5.68, 17.101], [-3.142, 2.6, 17.105], [-0.592, 4.054, 17.082], [-5.477, 4.225, 17.09], [1.623, 2.477, 18.926], [-1.533, 1.447, 18.925], [-3.033, 4.138, 19.434], [-1.495, 6.316, 19.428], [-0.364, 3.888, 19.877], [-5.7, 4.393, 19.879], [-3.443, 6.063, 21.437], [-2.62, 2.216, 21.445], [1.585, 4.139, 21.881], [0.046, 1.962, 21.882], [-1.454, 4.656, 22.394], [-4.613, 3.622, 22.388], [0.169, 3.513, 24.21], [-0.067, 0.411, 24.212], [-3.669, 6.222, 24.225], [-2.39, 2.059, 24.25], [-1.447, 4.686, 25.981], [-4.595, 3.6, 25.988]]}, "structure_relaxed_in_r2scan": {"lattice_angstrom": [[3.079, 4.354, 0.0], [-6.157, 4.354, 0.0], [-0.003, -2.274, 41.42]], "species": ["Hf", "Hf", "Ge", "Ge", "Ge", "Ge", "Hf", "Hf", "Hf", "Hf", "C", "C", "C", "Si", "Si", "Si", "Si", "Si", "Si", "C", "C", "C", "C", "C", "C", "Si", "Si", "Si", "Si", "C", "Si", "C", "Si", "C", "Si", "C", "Si", "C", "Si", "C", "Si", "C", "Si", "C", "Si", "C", "Si", "C", "Si", "C", "Si", "C", "Si", "C", "Si", "C", "Si", "C", "Si", "C", "Si", "C", "Si", "C", "Si", "C", "Si", "C", "Si", "C", "Si", "C", "Si", "C", "Si", "C", "Si", "Si", "Si", "C", "C", "C", "C", "C", "C", "Si", "Si", "Si", "Si", "Si", "C", "C", "Si", "C", "Hf", "Hf", "Hf", "Hf", "Ge", "Ge", "Ge", "Ge", "Hf", "Hf", "Hf", "Hf", "Ge", "Ge", "Hf", "Hf", "Hf", "Hf", "Hf", "Hf", "Ge", "Ge", "Ge", "Ge", "Hf", "Hf", "Hf", "Hf", "Ge", "Ge", "Hf", "Hf", "Hf", "Hf"], "cartesian_positions_angstrom": [[0.038, 4.242, -14.912], [-1.5, 2.066, -14.888], [2.739, 3.949, -14.428], [-2.627, 4.55, -14.322], [0.521, 2.312, -12.992], [-0.475, 6.203, -13.022], [-4.592, 4.298, -12.245], [1.527, 4.753, -12.087], [-1.511, 3.691, -11.905], [-3.011, 6.411, -11.926], [-4.55, 5.463, -10.076], [-1.509, 1.212, -10.042], [-1.638, 5.399, -10.05], [0.051, 0.068, -9.963], [0.004, 4.505, -9.91], [-3.13, 4.314, -9.877], [1.552, 2.196, -8.536], [-1.571, 6.486, -8.501], [-1.519, 2.202, -8.472], [-3.07, 7.629, -8.465], [0.019, 3.296, -8.463], [-3.106, 3.195, -8.412], [-4.615, 5.456, -6.96], [-1.524, 1.1, -6.932], [-1.553, 5.423, -6.934], [0.008, 0.008, -6.923], [0.011, 4.366, -6.915], [-3.094, 4.34, -6.912], [-1.543, 6.524, -5.393], [-3.084, 3.259, -5.378], [-4.616, 6.533, -5.4], [-3.075, 7.62, -5.389], [-1.535, 2.182, -5.388], [0.005, 3.27, -5.384], [-3.079, 4.354, -3.848], [-1.539, 5.442, -3.848], [-6.157, 4.354, -3.848], [-4.618, 5.442, -3.848], [0.0, 4.354, -3.848], [-1.539, 1.088, -3.848], [-1.539, 6.531, -2.309], [-3.079, 3.265, -2.309], [-4.618, 6.531, -2.309], [-3.079, 7.619, -2.309], [-1.539, 2.177, -2.309], [0.0, 3.265, -2.309], [-3.079, 4.354, -0.77], [-1.539, 5.442, -0.77], [-6.157, 4.354, -0.77], [-4.618, 5.442, -0.77], [0.0, 4.354, -0.77], [-1.539, 1.088, -0.77], [-1.539, 6.531, 0.77], [-3.079, 3.265, 0.77], [-4.618, 6.531, 0.77], [-3.079, 7.619, 0.77], [-1.539, 2.177, 0.77], [0.0, 3.265, 0.77], [-3.079, 4.354, 2.309], [-1.539, 5.442, 2.309], [-6.157, 4.354, 2.309], [-4.618, 5.442, 2.309], [0.0, 4.354, 2.309], [-1.539, 1.088, 2.309], [-1.539, 6.531, 3.848], [-3.079, 3.265, 3.848], [-4.618, 6.531, 3.848], [-3.079, 7.619, 3.848], [-1.539, 2.177, 3.848], [0.0, 3.265, 3.848], [-3.08, 4.356, 5.384], [-1.539, 5.438, 5.374], [-6.16, 4.352, 5.394], [-4.62, 5.441, 5.389], [0.001, 4.35, 5.401], [-1.541, 1.089, 5.392], [-1.538, 6.536, 6.892], [1.536, 2.171, 6.931], [-1.544, 2.177, 6.933], [-3.082, 3.268, 6.923], [-3.084, 7.615, 6.939], [0.002, 3.26, 6.962], [-1.53, 5.409, 8.39], [-4.635, 5.422, 8.462], [-1.541, 1.087, 8.472], [-3.083, 4.345, 8.477], [-0.018, -0.016, 8.509], [0.01, 4.338, 8.528], [-1.55, 6.492, 9.883], [-4.616, 6.471, 10.013], [-3.102, 7.608, 10.05], [-3.059, 3.331, 10.042], [-1.556, 2.14, 10.048], [-0.008, 3.341, 10.174], [-1.482, 4.539, 11.772], [-4.581, 3.699, 11.85], [1.642, 4.172, 11.961], [0.055, 2.011, 12.275], [-3.406, 6.127, 12.868], [-2.645, 2.095, 12.896], [-0.308, 3.924, 14.259], [-5.72, 4.387, 14.287], [-3.004, 4.128, 14.739], [-1.492, 6.322, 14.822], [1.606, 2.494, 15.332], [-1.479, 1.447, 15.373], [-2.922, 5.68, 17.104], [-3.145, 2.602, 17.111], [-0.614, 4.07, 17.085], [-5.447, 4.212, 17.089], [1.626, 2.48, 18.93], [-1.529, 1.452, 18.927], [-3.03, 4.139, 19.431], [-1.494, 6.318, 19.436], [-0.365, 3.891, 19.861], [-5.696, 4.394, 19.863], [-3.445, 6.064, 21.439], [-2.618, 2.215, 21.446], [1.588, 4.141, 21.874], [0.046, 1.966, 21.87], [-1.452, 4.658, 22.375], [-4.61, 3.622, 22.381], [0.164, 3.516, 24.193], [-0.072, 0.416, 24.197], [-3.699, 6.244, 24.209], [-2.367, 2.044, 24.228], [-1.476, 4.694, 25.925], [-4.592, 3.589, 25.938]]}}], "notes_on_the_results": {"notes": ["the search could add or remove atoms at the chemical potentials given, as if from a reservoir, and the interface energy includes what that gained; had the two crystals been their only source, with pure elements left over, the same cells would give 2.00 J/m², or less if those elements reacted in turn"]}, "run_times": ["structure search with the learned potential PET-MAD (128 atoms): 779 s on 16 vCPUs (AMD EPYC).", "r²SCAN relaxation in our DFT code (128 atoms): 216 s on 16 vCPUs (Intel Xeon).", "r²SCAN single point in our DFT code (128 atoms): 623 s on 16 vCPUs (Intel Xeon)."]}